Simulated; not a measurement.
{"formula": "LaIrSiH", "space_group": "P4/nmm", "property": "relaxed structure and formation energy", "method": {"name": "r²SCAN", "program": "dft", "known_error": "On compounds other than oxides and halides in our tests, it missed measured formation enthalpies by 0.06 eV per atom and volumes by 1.6% on average. Its competing phases and elements may have used any of our builds. Put on one zero, their energies agreed within 0.13 meV per atom in nine of ten, but about one magnetic run in fifty ended in another state."}, "notes": ["A learned potential took the relaxation's first steps, and DFT finished it. No distortion of lower symmetry was looked for, except any that an order of spins or orbitals brings, so the crystal may be unstable against one.", "The values with spin–orbit coupling rest on a further run, with no atom moved. All the others leave it out.", "The hull is built from a list of measured and predicted phases of these elements, in the same method. Most of those were relaxed by a learned potential and then loosely by DFT, which in a few left the potential's cell as it was.", "In our tests the cohesive energies of 22 transition metals missed by 0.4 eV per atom on average, and a compound carries its elements' errors in proportion.", "The states at the Fermi level are averaged over about 0.1 eV.", "The formation energy leaves out zero-point energy, which matters with so much hydrogen.", "The formation energy is relative to double hcp La, fcc Ir, diamond Si and H₂ molecules.", "Our list of phases has no other structure of this formula, so none was compared."], "structure": {"origin_choice": 2, "cell": {"a": 4.099, "c": 8.049}, "sites": [["La", "2c", 0.25, 0.25, 0.332], ["Ir", "2a", 0.75, 0.25, 0], ["Si", "2c", 0.25, 0.25, 0.8451], ["H", "2b", 0.75, 0.25, 0.5]], "relaxed_in": "r²SCAN", "before_relaxation": {"source": "a calculated one, made by putting other elements into a structure from the Materials Project or the Crystallography Open Database and relaxing it with the learned potential PET-OMat", "space_group": "P4/nmm", "origin_choice": 2, "cell": {"a": 4.12, "c": 7.921}, "sites": [["La", "2c", 0.25, 0.25, 0.3339], ["Ir", "2a", 0.75, 0.25, 0], ["Si", "2c", 0.25, 0.25, 0.8387], ["H", "2b", 0.75, 0.25, 0.5]]}}, "values": {"formation_energy_eV_per_atom": -1.0, "energy_above_hull_meV_per_atom": 0, "cohesive_energy_eV_per_atom": 5.51, "band_gap_eV": 0.0, "states_at_fermi_level_per_eV_per_atom": 0.39, "unenhanced_sommerfeld_coefficient_mJ_per_K2_per_mol_of_atoms": 0.93, "density_g_per_cm3": 8.85, "volume_Å3_per_atom": 16.9, "magnetic_order": "none", "formation_energy_with_spin_orbit_eV_per_atom": -0.99, "band_gap_with_spin_orbit_eV": 0.0, "states_at_fermi_level_with_spin_orbit_per_eV_per_atom": 0.38, "dimensions_of_bonding": 3, "is_polar": false, "nearest_neighbours_Å": {"Ir–Si": 2.4, "La–H": 2.45}, "neighbours": {"La": "4 H at 2.45 Å, 4 Si at 3.23 Å, 4 Ir at 3.37 Å and 4 La at 3.96 Å [1 more Si at 3.92 Å]", "Ir": "4 Si at 2.40 Å, 4 Ir at 2.90 Å and 4 La at 3.37 Å", "Si": "4 Ir at 2.40 Å and 4 La at 3.23 Å", "H": "4 La at 2.45 Å [HLa₄ tetrahedron]"}, "shortest_distances_of_other_pairs_Å": {"Si–Si": 3.82}, "lowest_mixture_of_other_formulas": [{"formula": "LaIr2Si2", "space_group": "I4/mmm", "share_of_atoms": 0.556, "formation_energy_eV_per_atom": -1.125, "structure_is_from": "the Materials Project"}, {"formula": "La4H9", "space_group": "I4/mmm", "share_of_atoms": 0.361, "formation_energy_eV_per_atom": -0.729, "structure_is_from": "the Materials Project"}, {"formula": "LaIrSi", "space_group": "P2_13", "share_of_atoms": 0.083, "formation_energy_eV_per_atom": -1.099, "structure_is_from": "the Materials Project"}], "energy_above_that_mixture_meV_per_atom": -20}, "notes_on_the_results": {"notes": ["Through its 4 H, La shares edges with 4 La, and corners with 4 La (La–H–La 113°). That count leaves out Ir and Si.", "The relaxed crystal is itself among the listed phases, one built by analogy with a form of LaIrGeH.", "No lower state came from starting with parallel spins."]}, "run_times": {"relaxation_and_ground_state": ["r²SCAN single point, 5 runs (8 atoms): from 7 s (216 k-points, light settings) to 25 s (216 k-points, spin-polarised, light settings) on 4 vCPUs (Intel Xeon), summing to 65 s.", "r²SCAN relaxation (8 atoms, 294 k-points, 7 steps): 15 s on 4 vCPUs (Intel Xeon).", "r²SCAN single point with band energies (8 atoms, 384 k-points, bands at 160 k-points): 16 s on 4 vCPUs (Intel Xeon).", "r²SCAN single point with density of states (8 atoms, 128 k-points, 1,024-point k-mesh for the density of states): 11 s on 4 vCPUs (Intel Xeon).", "r²SCAN+SOC single point with density of states (8 atoms, 128 k-points, 1,024-point k-mesh for the density of states): 21 s on 16 vCPUs (AMD EPYC).", "Together these used 13 vCPU-minutes."]}}